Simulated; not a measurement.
{"series": "on hydroxylated monoclinic HfO₂(-111), with 2.3 terminal OH and 2.3 bridging OH per nm²: first HfL₄ binds at O–H and loses L as HL; and in this step H₂O replaces the grafted group's L with OH, releasing HL", "what_changes": "the ligand L", "about": "These values are gathered from the members' own records, and the series may have further members that aren't given here. A pair of members is compared in the methods that have both. The methods disagree on it if two put it in opposite orders, each by more than any stated margin, and it's otherwise too close to tell if one is within that margin. Signs are counted likewise. A percentage is null where the mean size is within the margin. Agreement between methods doesn't show that they're right.", "quantities": [{"quantity": "the barrier from the lowest earlier minimum on the surface to the saddle, in eV", "methods_and_checks": ["Plane-wave PAW DFT on slabs in the DFT code, with no zero-point terms. A learned potential proposed the structures, r²SCAN+rVV10 converged them, and any other method is a single point on those. This sort of step missed our check against measurements. Against 4 measured apparent activation energies, of silanes with silica's OH and of water with Al–CH₃, with zero-point terms added, r²SCAN+rVV10 was off by 0.27 eV on average (31% of their mean size), and too low in 2. On the same structures the error was 0.26 eV (30%) in HSE06-D3(BJ), 0.28 eV (33%) in rev-vdW-DF2, 0.48 eV (56%) in RPBE. Of 5 differences over 0.3 eV between those cases, r²SCAN+rVV10 had the right sign in 3, and was off by 0.45 eV (55%) on average. One reference was measured in supercritical CO₂, and one is our slope through two measured rates. No barrier of a metal precursor, or on a nitride, was checked. As a rough test of energies, one molecule's ligand exchanges in r²SCAN+rVV10 released this share of a whole cycle's measured heat, which includes the film's condensation: 72% for Al₂O₃. RPBE has no dispersion term, so can put a state that dispersion binds, as it does a large adsorbed molecule, far too high. The methods' agreement is therefore also counted without it."], "members": [{"member": "Br", "note": "Its own record lists a doubt. It counts from the gas bound at another site.", "r²SCAN+rVV10": 1.65, "HSE06-D3(BJ)": 1.68, "rev-vdW-DF2": 1.58, "RPBE": 1.58, "ωB97M-V": 1.58}, {"member": "Cl", "note": "No path was found."}, {"member": "I", "note": "Its own record lists a doubt. It counts from the gas bound at another site.", "r²SCAN+rVV10": 1.43, "HSE06-D3(BJ)": 1.44, "rev-vdW-DF2": 1.3, "RPBE": 1.34, "ωB97M-V": 1.45}, {"member": "NEtMe", "note": "Its own record lists a doubt. It counts from the gas bound at another site.", "r²SCAN+rVV10": 1.23, "HSE06-D3(BJ)": 1.25, "rev-vdW-DF2": 1.17, "RPBE": 1.12, "ωB97M-V": 1.31}, {"member": "NEt₂", "note": "Its own record lists a doubt. It counts from the gas bound at another site.", "r²SCAN+rVV10": 1.69, "HSE06-D3(BJ)": 1.74, "rev-vdW-DF2": 1.6, "RPBE": 1.52, "ωB97M-V": 1.83}, {"member": "NMe₂", "note": "Its own record lists a doubt. It counts from the gas bound at another site.", "r²SCAN+rVV10": 1.46, "HSE06-D3(BJ)": 1.45, "rev-vdW-DF2": 1.36, "RPBE": 1.24, "ωB97M-V": 1.54}, {"member": "OMe", "note": "Its own record lists a doubt. It counts from the gas bound at another site.", "r²SCAN+rVV10": 1.09, "HSE06-D3(BJ)": 1.1, "rev-vdW-DF2": 1.03, "RPBE": 0.94, "ωB97M-V": 1.17}, {"member": "OtBu", "note": "Its own record lists a doubt. It counts from the gas bound at another site. Its saddle is very loose, or another motion's.", "r²SCAN+rVV10": 1.42, "HSE06-D3(BJ)": 1.45, "rev-vdW-DF2": 1.31, "RPBE": 1.08, "ωB97M-V": 1.43}], "agreement": {"margin": 0.03, "all methods but RPBE": {"on_each_member's_sign": {"agree": 7, "disagree": 0}, "on_each_pair's_order": {"agree": 17, "disagree": 0, "too_close_to_tell": 4}}, "all methods": {"on_each_member's_sign": {"agree": 7, "disagree": 0}, "on_each_pair's_order": {"agree": 16, "disagree": 3, "too_close_to_tell": 2}}, "HSE06-D3(BJ) against r²SCAN+rVV10": {"on_each_member's_sign": {"agree": 7, "disagree": 0}, "on_each_pair's_order": {"agree": 18, "disagree": 0, "too_close_to_tell": 3}, "mean_difference": 0.02, "mean_absolute_difference_as_percent_of_the_mean_size": 1.6, "mean_absolute_difference_in_changes_between_members_as_percent_of_their_mean_size": 9.0}, "rev-vdW-DF2 against r²SCAN+rVV10": {"on_each_member's_sign": {"agree": 7, "disagree": 0}, "on_each_pair's_order": {"agree": 18, "disagree": 0, "too_close_to_tell": 3}, "mean_difference": -0.0886, "mean_absolute_difference_as_percent_of_the_mean_size": 6.2, "mean_absolute_difference_in_changes_between_members_as_percent_of_their_mean_size": 12.7}, "ωB97M-V against r²SCAN+rVV10": {"on_each_member's_sign": {"agree": 7, "disagree": 0}, "on_each_pair's_order": {"agree": 19, "disagree": 0, "too_close_to_tell": 2}, "mean_difference": 0.0486, "mean_absolute_difference_as_percent_of_the_mean_size": 4.8, "mean_absolute_difference_in_changes_between_members_as_percent_of_their_mean_size": 31.0}, "RPBE against r²SCAN+rVV10": {"on_each_member's_sign": {"agree": 7, "disagree": 0}, "on_each_pair's_order": {"agree": 17, "disagree": 2, "too_close_to_tell": 2}, "mean_difference": -0.164, "mean_absolute_difference_as_percent_of_the_mean_size": 11.5, "mean_absolute_difference_in_changes_between_members_as_percent_of_their_mean_size": 42.2}}}, {"quantity": "the largest rise on the whole way from the reactants to the products, any desorption included, in eV", "methods_and_checks": ["Plane-wave PAW DFT on slabs in the DFT code, with no zero-point terms. A learned potential proposed the structures, r²SCAN+rVV10 converged them, and any other method is a single point on those. This sort of step missed our check against measurements. Against 4 measured apparent activation energies, of silanes with silica's OH and of water with Al–CH₃, with zero-point terms added, r²SCAN+rVV10 was off by 0.27 eV on average (31% of their mean size), and too low in 2. On the same structures the error was 0.26 eV (30%) in HSE06-D3(BJ), 0.28 eV (33%) in rev-vdW-DF2, 0.48 eV (56%) in RPBE. Of 5 differences over 0.3 eV between those cases, r²SCAN+rVV10 had the right sign in 3, and was off by 0.45 eV (55%) on average. One reference was measured in supercritical CO₂, and one is our slope through two measured rates. No barrier of a metal precursor, or on a nitride, was checked. As a rough test of energies, one molecule's ligand exchanges in r²SCAN+rVV10 released this share of a whole cycle's measured heat, which includes the film's condensation: 72% for Al₂O₃. RPBE has no dispersion term, so can put a state that dispersion binds, as it does a large adsorbed molecule, far too high. The methods' agreement is therefore also counted without it."], "members": [{"member": "Br", "note": "Its own record lists a doubt. It counts from the gas bound at another site.", "r²SCAN+rVV10": 1.95, "HSE06-D3(BJ)": 2.04, "rev-vdW-DF2": 1.72, "RPBE": 1.58, "ωB97M-V": 1.83}, {"member": "Cl", "note": "No path was found."}, {"member": "I", "note": "Its own record lists a doubt. It counts from the gas bound at another site.", "r²SCAN+rVV10": 1.94, "HSE06-D3(BJ)": 2.06, "rev-vdW-DF2": 1.69, "RPBE": 1.34, "ωB97M-V": 1.87}, {"member": "NEtMe", "note": "Its own record lists a doubt. It counts from the gas bound at another site.", "r²SCAN+rVV10": 1.23, "HSE06-D3(BJ)": 1.25, "rev-vdW-DF2": 1.17, "RPBE": 1.12, "ωB97M-V": 1.31}, {"member": "NEt₂", "note": "Its own record lists a doubt. It counts from the gas bound at another site.", "r²SCAN+rVV10": 1.69, "HSE06-D3(BJ)": 1.74, "rev-vdW-DF2": 1.6, "RPBE": 1.52, "ωB97M-V": 1.83}, {"member": "NMe₂", "note": "Its own record lists a doubt. It counts from the gas bound at another site.", "r²SCAN+rVV10": 1.46, "HSE06-D3(BJ)": 1.45, "rev-vdW-DF2": 1.36, "RPBE": 1.24, "ωB97M-V": 1.54}, {"member": "OMe", "note": "Its own record lists a doubt. It counts from the gas bound at another site.", "r²SCAN+rVV10": 1.49, "HSE06-D3(BJ)": 1.39, "rev-vdW-DF2": 1.31, "RPBE": 0.94, "ωB97M-V": 1.45}, {"member": "OtBu", "note": "Its own record lists a doubt. It counts from the gas bound at another site. Its saddle is very loose, or another motion's.", "r²SCAN+rVV10": 1.42, "HSE06-D3(BJ)": 1.45, "rev-vdW-DF2": 1.31, "RPBE": 1.08, "ωB97M-V": 1.43}], "agreement": {"margin": 0.03, "all methods but RPBE": {"on_each_member's_sign": {"agree": 7, "disagree": 0}, "on_each_pair's_order": {"agree": 16, "disagree": 1, "too_close_to_tell": 4}}, "all methods": {"on_each_member's_sign": {"agree": 7, "disagree": 0}, "on_each_pair's_order": {"agree": 13, "disagree": 5, "too_close_to_tell": 3}}, "HSE06-D3(BJ) against r²SCAN+rVV10": {"on_each_member's_sign": {"agree": 7, "disagree": 0}, "on_each_pair's_order": {"agree": 17, "disagree": 1, "too_close_to_tell": 3}, "mean_difference": 0.0286, "mean_absolute_difference_as_percent_of_the_mean_size": 3.8, "mean_absolute_difference_in_changes_between_members_as_percent_of_their_mean_size": 25.9}, "rev-vdW-DF2 against r²SCAN+rVV10": {"on_each_member's_sign": {"agree": 7, "disagree": 0}, "on_each_pair's_order": {"agree": 18, "disagree": 0, "too_close_to_tell": 3}, "mean_difference": -0.146, "mean_absolute_difference_as_percent_of_the_mean_size": 9.1, "mean_absolute_difference_in_changes_between_members_as_percent_of_their_mean_size": 27.1}, "ωB97M-V against r²SCAN+rVV10": {"on_each_member's_sign": {"agree": 7, "disagree": 0}, "on_each_pair's_order": {"agree": 17, "disagree": 0, "too_close_to_tell": 4}, "mean_difference": 0.0114, "mean_absolute_difference_as_percent_of_the_mean_size": 4.8, "mean_absolute_difference_in_changes_between_members_as_percent_of_their_mean_size": 35.0}, "RPBE against r²SCAN+rVV10": {"on_each_member's_sign": {"agree": 7, "disagree": 0}, "on_each_pair's_order": {"agree": 15, "disagree": 4, "too_close_to_tell": 2}, "mean_difference": -0.337, "mean_absolute_difference_as_percent_of_the_mean_size": 21.1, "mean_absolute_difference_in_changes_between_members_as_percent_of_their_mean_size": 69.4}}}, {"quantity": "the saddle's energy from the gas, in eV", "methods_and_checks": ["Plane-wave PAW DFT on slabs in the DFT code, with no zero-point terms. A learned potential proposed the structures, r²SCAN+rVV10 converged them, and any other method is a single point on those. This sort of step missed our check against measurements. Against 4 measured apparent activation energies, of silanes with silica's OH and of water with Al–CH₃, with zero-point terms added, r²SCAN+rVV10 was off by 0.27 eV on average (31% of their mean size), and too low in 2. On the same structures the error was 0.26 eV (30%) in HSE06-D3(BJ), 0.28 eV (33%) in rev-vdW-DF2, 0.48 eV (56%) in RPBE. Of 5 differences over 0.3 eV between those cases, r²SCAN+rVV10 had the right sign in 3, and was off by 0.45 eV (55%) on average. One reference was measured in supercritical CO₂, and one is our slope through two measured rates. No barrier of a metal precursor, or on a nitride, was checked. As a rough test of energies, one molecule's ligand exchanges in r²SCAN+rVV10 released this share of a whole cycle's measured heat, which includes the film's condensation: 72% for Al₂O₃. RPBE has no dispersion term, so can put a state that dispersion binds, as it does a large adsorbed molecule, far too high. The methods' agreement is therefore also counted without it."], "members": [{"member": "Br", "note": "Its own record lists a doubt. ", "r²SCAN+rVV10": 0.03, "HSE06-D3(BJ)": 0.09, "rev-vdW-DF2": 0.13, "RPBE": 0.64, "ωB97M-V": 0.07}, {"member": "Cl", "note": "No path was found."}, {"member": "I", "note": "Its own record lists a doubt.", "r²SCAN+rVV10": -0.32, "HSE06-D3(BJ)": -0.23, "rev-vdW-DF2": -0.26, "RPBE": 0.35, "ωB97M-V": -0.23}, {"member": "NEtMe", "note": "Its own record lists a doubt.", "r²SCAN+rVV10": -0.11, "HSE06-D3(BJ)": 0.02, "rev-vdW-DF2": 0.01, "RPBE": 0.61, "ωB97M-V": -0.02}, {"member": "NEt₂", "note": "Its own record lists a doubt.", "r²SCAN+rVV10": 0.37, "HSE06-D3(BJ)": 0.54, "rev-vdW-DF2": 0.46, "RPBE": 1.02, "ωB97M-V": 0.52}, {"member": "NMe₂", "note": "Its own record lists a doubt.", "r²SCAN+rVV10": 0.1, "HSE06-D3(BJ)": 0.19, "rev-vdW-DF2": 0.18, "RPBE": 0.63, "ωB97M-V": 0.19}, {"member": "OMe", "note": "Its own record lists a doubt.", "r²SCAN+rVV10": -0.27, "HSE06-D3(BJ)": -0.15, "rev-vdW-DF2": -0.14, "RPBE": 0.36, "ωB97M-V": -0.16}, {"member": "OtBu", "note": "Its own record lists a doubt. Its saddle is very loose, or another motion's.", "r²SCAN+rVV10": 0.05, "HSE06-D3(BJ)": 0.19, "rev-vdW-DF2": 0.12, "RPBE": 0.52, "ωB97M-V": 0.08}], "agreement": {"margin": 0.03, "all methods but RPBE": {"on_each_member's_sign": {"agree": 5, "disagree": 0, "too_close_to_tell": 2}, "on_each_pair's_order": {"agree": 19, "disagree": 0, "too_close_to_tell": 2}}, "all methods": {"on_each_member's_sign": {"agree": 3, "disagree": 3, "too_close_to_tell": 1}, "on_each_pair's_order": {"agree": 14, "disagree": 2, "too_close_to_tell": 5}}, "HSE06-D3(BJ) against r²SCAN+rVV10": {"on_each_member's_sign": {"agree": 5, "disagree": 0, "too_close_to_tell": 2}, "on_each_pair's_order": {"agree": 19, "disagree": 0, "too_close_to_tell": 2}, "mean_difference": 0.114, "mean_absolute_difference_as_percent_of_the_mean_size": 64.0, "mean_absolute_difference_in_changes_between_members_as_percent_of_their_mean_size": 15.8}, "rev-vdW-DF2 against r²SCAN+rVV10": {"on_each_member's_sign": {"agree": 5, "disagree": 0, "too_close_to_tell": 2}, "on_each_pair's_order": {"agree": 20, "disagree": 0, "too_close_to_tell": 1}, "mean_difference": 0.0929, "mean_absolute_difference_as_percent_of_the_mean_size": 52.0, "mean_absolute_difference_in_changes_between_members_as_percent_of_their_mean_size": 11.1}, "ωB97M-V against r²SCAN+rVV10": {"on_each_member's_sign": {"agree": 5, "disagree": 0, "too_close_to_tell": 2}, "on_each_pair's_order": {"agree": 20, "disagree": 0, "too_close_to_tell": 1}, "mean_difference": 0.0857, "mean_absolute_difference_as_percent_of_the_mean_size": 48.0, "mean_absolute_difference_in_changes_between_members_as_percent_of_their_mean_size": 16.8}, "RPBE against r²SCAN+rVV10": {"on_each_member's_sign": {"agree": 3, "disagree": 3, "too_close_to_tell": 1}, "on_each_pair's_order": {"agree": 15, "disagree": 1, "too_close_to_tell": 5}, "mean_difference": 0.611, "mean_absolute_difference_as_percent_of_the_mean_size": 342.4, "mean_absolute_difference_in_changes_between_members_as_percent_of_their_mean_size": 36.0}}}, {"quantity": "the adsorption energy, in eV", "methods_and_checks": ["Plane-wave PAW DFT on slabs in the DFT code, with no zero-point terms. A learned potential proposed the structures, r²SCAN+rVV10 converged them, and any other method is a single point on those. This sort of step missed our check against measurements. Against 4 measured apparent activation energies, of silanes with silica's OH and of water with Al–CH₃, with zero-point terms added, r²SCAN+rVV10 was off by 0.27 eV on average (31% of their mean size), and too low in 2. On the same structures the error was 0.26 eV (30%) in HSE06-D3(BJ), 0.28 eV (33%) in rev-vdW-DF2, 0.48 eV (56%) in RPBE. Of 5 differences over 0.3 eV between those cases, r²SCAN+rVV10 had the right sign in 3, and was off by 0.45 eV (55%) on average. One reference was measured in supercritical CO₂, and one is our slope through two measured rates. No barrier of a metal precursor, or on a nitride, was checked. As a rough test of energies, one molecule's ligand exchanges in r²SCAN+rVV10 released this share of a whole cycle's measured heat, which includes the film's condensation: 72% for Al₂O₃. RPBE has no dispersion term, so can put a state that dispersion binds, as it does a large adsorbed molecule, far too high. The methods' agreement is therefore also counted without it."], "members": [{"member": "Br", "note": "Its own record lists a doubt. In its adsorbed state a bond of the surface's own has already changed.", "r²SCAN+rVV10": -1.63, "HSE06-D3(BJ)": -1.59, "rev-vdW-DF2": -1.45, "RPBE": -0.94, "ωB97M-V": -1.51}, {"member": "Cl", "r²SCAN+rVV10": -1.45, "HSE06-D3(BJ)": -1.37, "rev-vdW-DF2": -1.28, "RPBE": -0.74, "ωB97M-V": -1.45}, {"member": "I", "note": "Its own record lists a doubt.", "r²SCAN+rVV10": -1.75, "HSE06-D3(BJ)": -1.67, "rev-vdW-DF2": -1.56, "RPBE": -0.98, "ωB97M-V": -1.68}, {"member": "NEtMe", "note": "Its own record lists a doubt.", "r²SCAN+rVV10": -1.34, "HSE06-D3(BJ)": -1.23, "rev-vdW-DF2": -1.15, "RPBE": -0.51, "ωB97M-V": -1.32}, {"member": "NEt₂", "note": "Its own record lists a doubt.", "r²SCAN+rVV10": -1.32, "HSE06-D3(BJ)": -1.2, "rev-vdW-DF2": -1.13, "RPBE": -0.5, "ωB97M-V": -1.31}, {"member": "NMe₂", "note": "Its own record lists a doubt.", "r²SCAN+rVV10": -1.36, "HSE06-D3(BJ)": -1.26, "rev-vdW-DF2": -1.18, "RPBE": -0.61, "ωB97M-V": -1.34}, {"member": "OMe", "note": "Its own record lists a doubt.", "r²SCAN+rVV10": -1.35, "HSE06-D3(BJ)": -1.24, "rev-vdW-DF2": -1.17, "RPBE": -0.59, "ωB97M-V": -1.33}, {"member": "OtBu", "note": "Its own record lists a doubt.", "r²SCAN+rVV10": -1.37, "HSE06-D3(BJ)": -1.27, "rev-vdW-DF2": -1.19, "RPBE": -0.56, "ωB97M-V": -1.35}], "agreement": {"margin": 0.03, "all methods but RPBE": {"on_each_member's_sign": {"agree": 8, "disagree": 0}, "on_each_pair's_order": {"agree": 19, "disagree": 0, "too_close_to_tell": 9}}, "all methods": {"on_each_member's_sign": {"agree": 8, "disagree": 0}, "on_each_pair's_order": {"agree": 19, "disagree": 0, "too_close_to_tell": 9}}, "HSE06-D3(BJ) against r²SCAN+rVV10": {"on_each_member's_sign": {"agree": 8, "disagree": 0}, "on_each_pair's_order": {"agree": 20, "disagree": 0, "too_close_to_tell": 8}, "mean_difference": 0.0925, "mean_absolute_difference_as_percent_of_the_mean_size": 6.4, "mean_absolute_difference_in_changes_between_members_as_percent_of_their_mean_size": 16.8}, "rev-vdW-DF2 against r²SCAN+rVV10": {"on_each_member's_sign": {"agree": 8, "disagree": 0}, "on_each_pair's_order": {"agree": 20, "disagree": 0, "too_close_to_tell": 8}, "mean_difference": 0.183, "mean_absolute_difference_as_percent_of_the_mean_size": 12.6, "mean_absolute_difference_in_changes_between_members_as_percent_of_their_mean_size": 4.6}, "ωB97M-V against r²SCAN+rVV10": {"on_each_member's_sign": {"agree": 8, "disagree": 0}, "on_each_pair's_order": {"agree": 19, "disagree": 0, "too_close_to_tell": 9}, "mean_difference": 0.035, "mean_absolute_difference_as_percent_of_the_mean_size": 2.4, "mean_absolute_difference_in_changes_between_members_as_percent_of_their_mean_size": 23.9}, "RPBE against r²SCAN+rVV10": {"on_each_member's_sign": {"agree": 8, "disagree": 0}, "on_each_pair's_order": {"agree": 20, "disagree": 0, "too_close_to_tell": 8}, "mean_difference": 0.768, "mean_absolute_difference_as_percent_of_the_mean_size": 53.1, "mean_absolute_difference_in_changes_between_members_as_percent_of_their_mean_size": 36.1}}}, {"quantity": "the reaction energy, in eV", "methods_and_checks": ["Plane-wave PAW DFT on slabs in the DFT code, with no zero-point terms. A learned potential proposed the structures, r²SCAN+rVV10 converged them, and any other method is a single point on those. This sort of step missed our check against measurements. Against 4 measured apparent activation energies, of silanes with silica's OH and of water with Al–CH₃, with zero-point terms added, r²SCAN+rVV10 was off by 0.27 eV on average (31% of their mean size), and too low in 2. On the same structures the error was 0.26 eV (30%) in HSE06-D3(BJ), 0.28 eV (33%) in rev-vdW-DF2, 0.48 eV (56%) in RPBE. Of 5 differences over 0.3 eV between those cases, r²SCAN+rVV10 had the right sign in 3, and was off by 0.45 eV (55%) on average. One reference was measured in supercritical CO₂, and one is our slope through two measured rates. No barrier of a metal precursor, or on a nitride, was checked. As a rough test of energies, one molecule's ligand exchanges in r²SCAN+rVV10 released this share of a whole cycle's measured heat, which includes the film's condensation: 72% for Al₂O₃. RPBE has no dispersion term, so can put a state that dispersion binds, as it does a large adsorbed molecule, far too high. The methods' agreement is therefore also counted without it."], "members": [{"member": "Br", "note": "Its own record lists a doubt.", "r²SCAN+rVV10": -0.05, "HSE06-D3(BJ)": 0.06, "rev-vdW-DF2": -0.07, "RPBE": -0.14, "ωB97M-V": 0.08}, {"member": "Cl", "r²SCAN+rVV10": -0.15, "HSE06-D3(BJ)": -0.03, "rev-vdW-DF2": -0.14, "RPBE": -0.15, "ωB97M-V": -0.14}, {"member": "I", "note": "Its own record lists a doubt.", "r²SCAN+rVV10": 0.03, "HSE06-D3(BJ)": 0.36, "rev-vdW-DF2": 0.02, "RPBE": -0.05, "ωB97M-V": 0.09}, {"member": "NEtMe", "note": "Its own record lists a doubt.", "r²SCAN+rVV10": -0.92, "HSE06-D3(BJ)": -0.84, "rev-vdW-DF2": -0.91, "RPBE": -1.79, "ωB97M-V": -0.84}, {"member": "NEt₂", "note": "Its own record lists a doubt.", "r²SCAN+rVV10": -1.17, "HSE06-D3(BJ)": -1.06, "rev-vdW-DF2": -1.21, "RPBE": -2.44, "ωB97M-V": -1.08}, {"member": "NMe₂", "note": "Its own record lists a doubt.", "r²SCAN+rVV10": -0.71, "HSE06-D3(BJ)": -0.63, "rev-vdW-DF2": -0.67, "RPBE": -0.91, "ωB97M-V": -0.69}, {"member": "OMe", "note": "Its own record lists a doubt.", "r²SCAN+rVV10": 0.14, "HSE06-D3(BJ)": 0.15, "rev-vdW-DF2": 0.14, "RPBE": 0.09, "ωB97M-V": 0.12}, {"member": "OtBu", "note": "Its own record lists a doubt.", "r²SCAN+rVV10": -0.23, "HSE06-D3(BJ)": -0.15, "rev-vdW-DF2": -0.27, "RPBE": -1.21, "ωB97M-V": -0.13}], "agreement": {"margin": 0.03, "all methods but RPBE": {"on_each_member's_sign": {"agree": 5, "disagree": 1, "too_close_to_tell": 2}, "on_each_pair's_order": {"agree": 25, "disagree": 1, "too_close_to_tell": 2}}, "all methods": {"on_each_member's_sign": {"agree": 5, "disagree": 2, "too_close_to_tell": 1}, "on_each_pair's_order": {"agree": 23, "disagree": 2, "too_close_to_tell": 3}}, "HSE06-D3(BJ) against r²SCAN+rVV10": {"on_each_member's_sign": {"agree": 5, "disagree": 1, "too_close_to_tell": 2}, "on_each_pair's_order": {"agree": 27, "disagree": 1}, "mean_difference": 0.115, "mean_absolute_difference_as_percent_of_the_mean_size": 27.1, "mean_absolute_difference_in_changes_between_members_as_percent_of_their_mean_size": 16.0}, "rev-vdW-DF2 against r²SCAN+rVV10": {"on_each_member's_sign": {"agree": 7, "disagree": 0, "too_close_to_tell": 1}, "on_each_pair's_order": {"agree": 28, "disagree": 0}, "mean_difference": -0.00625, "mean_absolute_difference_as_percent_of_the_mean_size": 5.0, "mean_absolute_difference_in_changes_between_members_as_percent_of_their_mean_size": 5.7}, "ωB97M-V against r²SCAN+rVV10": {"on_each_member's_sign": {"agree": 6, "disagree": 1, "too_close_to_tell": 1}, "on_each_pair's_order": {"agree": 25, "disagree": 0, "too_close_to_tell": 3}, "mean_difference": 0.0587, "mean_absolute_difference_as_percent_of_the_mean_size": 15.0, "mean_absolute_difference_in_changes_between_members_as_percent_of_their_mean_size": 10.8}, "RPBE against r²SCAN+rVV10": {"on_each_member's_sign": {"agree": 7, "disagree": 0, "too_close_to_tell": 1}, "on_each_pair's_order": {"agree": 26, "disagree": 1, "too_close_to_tell": 1}, "mean_difference": -0.443, "mean_absolute_difference_as_percent_of_the_mean_size": 104.1, "mean_absolute_difference_in_changes_between_members_as_percent_of_their_mean_size": 100.3}}}]}